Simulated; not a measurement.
{"formula": "Cs2CuMnSe4", "space_group": "Fddd", "property": "Bader charges", "method": {"name": "r²SCAN+rVV10, with Bader's analysis of the density", "program": "our DFT code", "known_error": "In our tests on over 100 crystals, our DFT code's and VASP's mean charges of an element differed by 0.01 e in the median, and by about 0.3 e at most, in perchlorates, where our DFT code's match a calculation with all the electrons."}, "notes": ["A Bader charge is not an oxidation state: in a salt it's usually smaller, and in an alloy it also counts how the atoms share the space.", "Our own script averages the atoms' charges, and gives any maximum of the density on a bond between two like atoms of a non-metal or metalloid to those atoms.", "Electrons between the atoms, as in an electride, count as an atom's unless the density has a maximum there.", "The remaining notes are on the crystal's structure and ground state.", "r²SCAN+rVV10 can give a metal moments that are too large, or that the real one lacks, and can choose the wrong order."], "caution": "The crystal's structure or ground state is in some doubt; see the notes after the results.", "values": {"mean_charges_e": {"Cs": 0.8, "Cu": 0.43, "Mn": 1.01, "Se": -0.76}, "mean_basin_volumes_Å3": {"Cs": 37.8, "Cu": 14.4, "Mn": 11.8, "Se": 36.4}}, "structure": {"origin_choice": 2, "cell": {"a": 5.801, "b": 13.877, "c": 24.576}, "sites": [["Cs", "16g", 0.125, 0.125, 0.3036], ["Cu", "8a", 0.125, 0.125, 0.125], ["Mn", "8b", 0.125, 0.125, 0.625], ["Se", "32h", 0.1102, 0.2826, 0.8218]], "relaxed_in": "r²SCAN+rVV10", "starting_structure": "a calculated one from the Alexandria database"}, "ground_state": {"method": "r²SCAN+rVV10", "program": "our DFT code", "energy_above_hull_meV_per_atom": 65, "magnetic_order": "ferromagnetic", "kind_of_order_is_decided_in_this_method": false}, "notes_on_the_results": {"notes": ["The remaining notes are on the crystal's structure and ground state.", "The magnetic order is undecided, since the lowest states are too close to rank with confidence.", "The gap depends on the order: in r²SCAN+rVV10 and on the same k-points, another state, with opposed spins and no net moment, has a gap of 0.25 eV.", "The ground state's bands, in r²SCAN+rVV10, touch or overlap only slightly, and that functional can close a real gap."]}, "run_times": {"this_property": ["Our DFT code, r²SCAN+rVV10 single point with Bader charges (16 atoms, 240 k-points, spin-polarised): 2.1 min on 16 vCPUs (Intel Xeon)."]}}